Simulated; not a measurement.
{"material": "amorphous B₅₆Si₂₂H₁₄O₈ at 1.694 g/cm³", "family": "covalent amorphous films", "design": {"base": "B", "second": "H", "second_percent": 14, "third": "O", "third_percent": 8, "fourth": "Si", "fourth_percent": 22, "packing": 73}, "nominal_atomic_percent": {"B": 56.0, "H": 14.0, "O": 8.0, "Si": 22.0}, "method": "One cell of this glass, which learned potentials quenched from the melt and DFT then relaxed. One cell's values scatter about the glass's. Springs hindered gas molecules from forming while it was hot, and O from bonding to C or H. The density is an input. So fast a quench leaves far more dangling bonds than a real film has, and the composition may really crystallise or unmix. VASP then calculated the cells in r²SCAN+rVV10 at one k-point, without spin. A cell counts as relaxed if no force is over 0.15 eV/Å. A learned potential proposes how the ions follow a strain or a field, and directions in which it slides are pinned. That can leave one cell's modulus a fifth too high. The moduli are Voigt's averages, an upper bound. Neighbours are counted within 0.4 Å of the sum of their covalent radii but not across four-membered rings, and their means are over the atoms other than hydrogen. The mean bond length averages each kind of bond's median, and leaves out bonds to hydrogen. The formation energy is from the elements' crystals and molecules, whose runs had their own cutoff and k-meshes, with no correction. The electrons' responses are plain r²SCAN's. The spectrum is of independent electrons on a finer mesh, with the empty bands raised by HSE06's shift. The index is at 633 nm, from ε∞ in a finite field, with that spectrum's dispersion. A defect's absorption can pull a cell's index below √ε∞.", "check_against_measurements": {"summary": "Against measurements on deposited films, at their measured densities, this method's mean error, and its root-mean-square error in a change, were: Young's modulus 15% high and 31% (9 cases, and 4 with no value); index 31% high and 76% (10 cases, and 7 with no value); dielectric constant κ 4% low and 23% (13 cases, and 1 with no value). Over amorphous materials of all sorts, they were 1% high and 2% for 50 bond lengths, and 1% high and 13% for 53 coordination numbers. The index did no better than predicting no change. No formation energy or thermal conductivity was compared.", "properties": {"Young's modulus": {"bar": "missed, with an error in a change of 31%, against a bar of 22% and 143% for predicting no change", "least_change_taken_as_resolved": "37%"}, "dielectric constant κ": {"bar": "missed, with an error in a change of 23%, against a bar of 15% and 40% for predicting no change", "least_change_taken_as_resolved": "27%"}, "mean bond length": {"bar": "missed, with an error in a change of 2.7% among films, against a bar of 2% and 22% for predicting no change", "least_change_taken_as_resolved": "4%"}, "mean coordination number": {"bar": "missed, with an error in a change of 13% (15% among films), against a bar of 10% and 69% for predicting no change", "least_change_taken_as_resolved": "17%"}}, "failed": {"refractive index": "an error in a change of 76%, against a bar of 3.5% and 18% for predicting no change"}}, "atoms_in_the_cell": {"B": 64, "H": 16, "O": 9, "Si": 25}, "density_g_per_cm3": 1.694, "youngs_modulus_gpa": 79.825, "mean_coordination": 4.694, "mean_bond_length_angstrom": 1.89, "formation_energy_ev_per_atom": -0.037, "pressure_gpa": -2.639, "bulk_modulus_gpa": 45.895, "shear_modulus_gpa": 32.983, "hse06_gap_between_levels_at_gamma_ev": 0.707, "failures": ["It gave no response to a field. Its ε∞ was very uneven or far too large, as a level in the gap can make it, and is left out."], "structure_from_the_learned_potential": {"cubic_cell_side_angstrom": 11.506, "positions_angstrom": {"B": [[8.207, 6.073, 6.652], [1.143, 5.022, 10.302], [7.961, 6.129, 9.708], [7.536, 3.22, 7.242], [10.175, 8.75, 6.263], [2.422, 6.801, 4.408], [2.968, 7.632, 9.965], [10.426, 3.317, 0.499], [6.292, 5.939, 7.117], [2.651, 8.401, 3.487], [9.523, 8.426, 3.362], [0.533, 5.542, 2.049], [8.997, 4.471, 7.244], [3.391, 5.247, 0.404], [2.809, 6.824, 2.819], [2.19, 6.16, 10.973], [8.47, 3.275, 8.669], [1.731, 7.777, 8.671], [7.898, 4.174, 10.059], [9.263, 4.773, 9.145], [2.805, 7.792, 1.503], [5.488, 4.972, 8.505], [4.029, 6.373, 1.629], [1.539, 4.915, 0.595], [10.126, 7.049, 5.583], [7.579, 7.075, 7.965], [7.82, 9.91, 10.536], [2.026, 8.114, 7.019], [6.318, 8.89, 10.886], [1.673, 9.661, 6.217], [6.775, 1.821, 3.69], [0.3, 3.953, 1.37], [6.031, 4.077, 7.176], [7.371, 4.637, 6.272], [6.439, 5.091, 9.947], [7.634, 1.728, 1.28], [1.624, 8.761, 10.233], [10.601, 10.485, 1.566], [10.795, 9.951, 9.037], [0.693, 4.124, 3.166], [9.1, 6.192, 8.209], [11.163, 3.464, 4.344], [2.473, 3.91, 3.206], [1.803, 5.493, 3.381], [9.941, 6.911, 2.511], [6.584, 3.498, 8.878], [9.615, 9.093, 1.884], [10.732, 9.628, 3.034], [2.015, 8.192, 5.37], [2.751, 5.106, 1.979], [7.839, 8.197, 11.166], [2.084, 7.847, 0.054], [10.591, 8.726, 4.599], [0.338, 8.674, 9.143], [6.246, 6.475, 8.883], [7.641, 10.819, 0.517], [6.754, 9.362, 1.068], [3.671, 6.965, 0.008], [2.432, 6.759, 6.048], [1.951, 6.159, 9.235], [8.543, 9.406, 0.653], [0.536, 10.021, 10.203], [1.699, 3.152, 1.91], [6.223, 10.468, 11.251]], "H": [[3.985, 4.325, 11.469], [6.229, 9.026, 2.084], [4.302, 4.891, 8.652], [5.562, 6.534, 6.385], [6.013, 2.542, 9.307], [3.243, 3.44, 3.982], [2.589, 2.514, 9.954], [5.867, 5.115, 10.986], [2.581, 10.447, 6.271], [3.338, 0.704, 1.391], [5.372, 11.254, 10.978], [3.636, 9.04, 3.728], [7.562, 2.17, 6.687], [5.134, 3.55, 6.597], [5.14, 6.343, 2.038], [5.665, 5.357, 4.104]], "O": [[11.208, 6.676, 2.062], [7.475, 0.948, 4.469], [8.782, 6.715, 5.515], [8.988, 5.975, 2.554], [8.122, 0.606, 0.747], [6.097, 2.847, 4.261], [11.054, 6.08, 5.733], [8.354, 6.965, 10.792], [6.751, 1.72, 2.321]], "Si": [[10.222, 7.933, 8.112], [8.926, 0.222, 4.782], [1.272, 3.053, 9.504], [9.45, 1.456, 8.757], [10.982, 1.835, 10.568], [2.287, 5.404, 7.436], [0.315, 11.409, 0.211], [1.925, 1.125, 1.619], [8.866, 10.575, 8.969], [11.4, 10.214, 7.016], [5.067, 7.721, 9.947], [8.12, 9.007, 7.291], [10.403, 0.498, 2.966], [8.358, 3.485, 0.459], [6.74, 4.373, 4.38], [10.772, 4.514, 10.447], [0.527, 1.995, 5.414], [1.168, 3.415, 7.174], [10.717, 4.441, 6.047], [1.101, 9.611, 4.079], [10.16, 2.91, 2.61], [8.257, 4.506, 2.55], [8.564, 9.414, 4.942], [10.368, 0.832, 6.616], [1.138, 0.453, 3.747]]}}, "structure_relaxed_by_dft": {"cubic_cell_side_angstrom": 11.506, "positions_angstrom": {"B": [[8.078, 6.16, 6.777], [1.264, 4.934, 10.223], [8.017, 6.145, 9.956], [7.599, 3.303, 7.406], [9.946, 8.924, 6.332], [2.255, 6.827, 4.279], [3.009, 7.469, 9.851], [10.601, 3.228, 0.362], [6.267, 5.96, 7.303], [2.482, 8.356, 3.194], [9.081, 8.663, 3.498], [0.697, 5.47, 1.817], [8.895, 4.582, 7.203], [3.594, 5.174, 0.425], [2.591, 6.738, 2.688], [2.474, 6.0, 10.821], [8.435, 3.279, 8.88], [1.723, 7.698, 8.567], [8.046, 4.242, 10.266], [9.284, 4.929, 9.305], [2.808, 7.727, 1.375], [5.56, 4.921, 8.791], [3.964, 6.319, 1.71], [1.761, 4.718, 0.429], [9.823, 7.111, 5.285], [7.493, 7.13, 8.045], [7.895, 9.877, 10.635], [1.9, 8.066, 6.933], [6.389, 8.914, 11.113], [1.48, 9.626, 6.133], [6.868, 2.023, 3.654], [0.503, 3.791, 1.194], [5.96, 4.157, 7.359], [7.265, 4.657, 6.406], [6.525, 5.13, 10.175], [7.782, 1.784, 1.332], [1.644, 8.595, 10.143], [10.276, 10.205, 1.519], [10.687, 9.789, 9.122], [0.613, 4.053, 2.996], [9.129, 6.182, 8.221], [10.737, 3.553, 3.973], [2.426, 3.827, 3.186], [1.708, 5.389, 3.291], [10.172, 6.962, 1.884], [6.662, 3.554, 9.142], [9.559, 8.569, 1.862], [10.605, 9.383, 3.085], [1.844, 8.158, 5.314], [2.751, 5.031, 1.92], [7.946, 8.275, 11.358], [2.153, 7.697, 11.425], [10.17, 8.733, 4.67], [0.369, 8.689, 9.044], [6.365, 6.519, 9.142], [7.754, 10.96, 0.533], [6.813, 9.65, 1.213], [3.792, 6.922, 0.07], [2.39, 6.784, 5.923], [2.2, 6.052, 9.12], [8.689, 9.59, 0.79], [0.49, 9.855, 10.248], [1.762, 2.941, 1.937], [6.343, 10.54, 11.278]], "H": [[4.254, 4.249, 0.094], [6.348, 9.392, 2.283], [4.41, 4.821, 9.062], [5.472, 6.561, 6.638], [6.101, 2.584, 9.556], [3.147, 3.5, 4.078], [2.651, 2.48, 9.393], [6.017, 5.157, 11.247], [2.437, 10.362, 6.236], [3.278, 0.41, 1.516], [5.559, 11.342, 10.881], [3.538, 8.937, 3.288], [7.576, 2.251, 6.854], [5.062, 3.603, 6.793], [4.986, 6.383, 2.315], [6.224, 5.728, 3.941]], "O": [[11.365, 6.499, 1.394], [7.495, 1.351, 4.671], [8.498, 6.795, 5.551], [9.453, 6.122, 2.709], [8.196, 0.795, 0.53], [6.233, 3.196, 3.9], [10.787, 6.139, 5.416], [8.461, 7.024, 10.973], [6.95, 1.512, 2.382]], "Si": [[10.241, 7.896, 8.007], [8.784, 0.34, 4.864], [1.244, 2.981, 9.312], [9.406, 1.457, 8.841], [11.09, 1.705, 10.5], [2.263, 5.405, 7.282], [0.228, 11.206, 0.247], [1.879, 0.905, 1.652], [8.813, 10.587, 9.04], [11.261, 10.289, 6.926], [5.172, 7.681, 10.226], [7.98, 9.049, 7.384], [10.209, 0.237, 2.937], [8.57, 3.601, 0.752], [7.018, 4.572, 4.426], [10.862, 4.629, 10.452], [0.216, 2.134, 5.236], [0.925, 3.548, 6.985], [10.499, 4.541, 5.874], [0.99, 9.578, 3.983], [10.332, 2.521, 2.232], [8.924, 4.598, 2.981], [8.235, 9.583, 5.127], [10.265, 0.94, 6.65], [0.935, 0.429, 3.733]]}}, "run_times": ["melt and quenches on learned NEPs in LAMMPS, and an anneal on PET-MAD-S 1.6, 6 runs (109 to 114 atoms): 2,849 to 3,878 s each on 4 vCPUs (AMD EPYC, Intel Xeon).", "r²SCAN+rVV10 relaxation in VASP, 6 runs (109 to 114 atoms): 940 to 1,607 s each on 16 vCPUs (AMD EPYC).", "r²SCAN response to a field in VASP, 4 runs (109 to 114 atoms): 1,043 to 2,151 s each on 16 vCPUs (AMD EPYC, Intel Xeon).", "r²SCAN response to a field in VASP (again, by damped steps, as the Born charges had missed their sum rule), 3 runs (109 to 114 atoms): 3,063 to 7,120 s each on 16 vCPUs (AMD EPYC).", "r²SCAN+rVV10 force constants in VASP, 4 runs (109 to 114 atoms): 741 to 1,851 s each on 16 vCPUs (AMD EPYC).", "r²SCAN+rVV10 elastic constants in VASP, 6 runs (109 to 114 atoms): 912 to 1,518 s each on 16 vCPUs (AMD EPYC, Intel Xeon).", "HSE06 levels in VASP, 4 runs (109 to 114 atoms): 72 to 135 s each on 16 vCPUs (AMD EPYC).", "r²SCAN optical spectrum in VASP, 4 runs (109 to 114 atoms): 352 to 511 s each on 16 vCPUs (AMD EPYC).", "r²SCAN response to a field in VASP (again, by damped steps, as the Born charges had missed their sum rule), with no result: 6,869 s on 16 vCPUs (AMD EPYC)."]}